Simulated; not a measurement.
{"formula": "LaTcSiN", "space_group": "P4/nmm", "property": "optical response and colour of a metal", "method": {"name": "r²SCAN", "program": "dft", "known_error": "In our tests on 21 metals, its reflectance near 633 nm missed the measured one by 4 percentage points in the median, but by 19 to 28 in copper, TiN and AuAl₂, and in an earlier test by 38 in VN."}, "notes": ["The spectrum is that of independent particles, without local fields or spin–orbit coupling. The free electrons' damping isn't calculated, but taken as 0.1 eV. The transitions between bands are smeared by 0.1 eV, and their lifetimes, which would smooth peaks and dips, are left out.", "A reflectance is a flat surface's at normal incidence, and the colour is that of its mirror reflection in daylight. They and ε are means over polarisations. The film is free-standing and has that mean ε, and the sunlight is AM1.5G. The sphere is far smaller than the wavelength, and a value for a range is a mean over photon energy. The dip is the lowest clear local minimum from 390 to 750 nm, and its place is only rough.", "r²SCAN misplaces the f levels of La, so the transitions from or to them are unreliable.", "The lowest plasmon is taken as the first energy at which ε₁ rises through zero with an ε₂ under 2, or under 5 if that zero is sharp. The strongest peak of energy loss can lie far higher. Over 8 eV ε₁ often grazes zero, so the plasmon can be many eV wide, and another zero could have counted. Its energy hasn't been tested against measurement."], "structure": {"origin_choice": 2, "cell": {"a": 3.934, "c": 8.646}, "sites": [["La", "2c", 0.25, 0.25, 0.3466], ["Tc", "2a", 0.75, 0.25, 0], ["Si", "2c", 0.25, 0.25, 0.8348], ["N", "2c", 0.25, 0.25, 0.6298]], "relaxed_in": "r²SCAN", "starting_structure": "a calculated one from the Alexandria database"}, "values": {"unscreened_plasma_energy_of_free_electrons_eV": 3.67, "least_unscreened_plasma_energy_over_polarisations_eV": 1.71, "polarisation_of_plasmon_and_onset": "across c", "lowest_plasmon_eV": 14.53, "interband_onset_eV": 0.3, "reflectance_percent": {"450 nm": 43, "550 nm": 40, "633 nm": 40, "650 nm": 41}, "permittivity_at_633_nm": {"ε1": 8.1, "ε2": 12}, "dip_in_reflectance": {"wavelength_nm": 530, "reflectance_percent": 40}, "interband_ε2": {"0.5 eV": 7.2, "0.75 eV": 14, "1 eV": 16, "1.25 eV": 11, "1.5 eV": 12, "2 eV": 12, "3 eV": 15, "5 eV": 6.6}, "colour_CIELAB": {"L*": 70, "a*": 2, "b*": -4, "C*": 4}, "sunlight_absorbed_by_an_opaque_piece_percent": 54, "daylight_through_a_10_nm_film_percent": 33, "width_of_hyperbolic_range_eV": 0.17, "absorption_of_a_small_sphere_in_water_um2_per_um3": {"400 to 700 nm": 15, "700 to 1350 nm": 7.0}, "mean_interband_ε2_from_800_to_2500_nm": 13}, "ground_state": {"method": "r²SCAN", "program": "dft", "energy_above_hull_meV_per_atom": 0, "magnetic_order": "none"}, "notes_on_the_results": {"notes": ["The free electrons' plasma energy is 3.67 eV (4.3 across c and 1.7 along c). The plasmon is given for light polarised across c, where the crystal conducts best. That polarisation's ε₁ first rises through zero at 1.28 eV, but with an ε₂ of 14 that is too damped to count as a plasmon. The lowest zero that is sharp, or has little loss, is the plasmon at 14.53 eV.", "Up to 8 eV, the mean ε₂ of the transitions between bands has local peaks of 17 at 0.9 eV and 17 at 2.9 eV. For light polarised across c, the ε₂ of the transitions between bands first reaches 1 at 0.30 eV. A clear window, in which it stays under 1 just above the plasmon, is looked for only where the plasmon lies under 5 eV.", "At 633 nm, by axis, ε is 3.5 + 9.8i across c and 17 + 17i along c. Depending on the polarisation, it reflects 37% across c and 47% along c, a contrast of 10 points.", "The absorption of a small sphere of it in water has no strong, clear peak between 0.5 and 5 eV, but rises to 45 μm² per μm³ by 5 eV. The sphere's plasmon needs ε₁ near −3.5 and a small ε₂.", "From 0.41 eV to 0.58 eV the crystal is hyperbolic: ε₁ is negative for one polarisation and positive for another, and in both larger in size than ε₂. The loss matters least at 0.45 eV, where ε is −56 + 27i across c and 7.8 + 3.8i along c. Its lower end is set by the positive ε₁, and just beyond it ε is 3.8 + 4.7i along c. Its upper end is set by the negative ε₁, and just beyond it ε is −23 + 24i across c."]}, "run_times": {"this_property": ["r²SCAN single point with independent-particle optics (8 atoms, 432 k-points, 111 bands, k·p interpolation between the k-points): 77 s on 4 vCPUs (Intel Xeon)."]}}